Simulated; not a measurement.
{"material": "amorphous Y₂O₃ on InAs", "family": "amorphous insulators on silicon, germanium and other cubic channels", "design": {"channel": "InAs", "host": "Y", "guest": "Y", "share": 0.3, "nitrogen": 0}, "what": "one periodic stack of amorphous Y₂O₃ and InAs(001), with two interfaces", "formula": "In48Y58As40O99", "method": "A stack is periodic, with two abrupt interfaces on InAs(001), and has no native oxide, interlayer, hydrogen or fixed charge. Both of the channel's faces end in In. The insulator has just enough extra anions to take the electrons of the faces' cut bonds. The insulator was melted and quenched between the faces by the learned potential PET-MAD, with every mass set to 25 u, under restraints that keep the channel whole, its back bonds free of anions, the anions apart and the film unpolarised. Then r²SCAN relaxed it for up to about eight steps at one k-point, with the channel's inner planes held, and lined up the two sides by the potentials at their atoms. The insulator's edges are medians over 6 cells of the glass alone, which PET-MAD quenched and r²SCAN relaxed. They are from PBE0 with 1/ε∞ of exact exchange, in one snapshot of PET-MAD's zero-point and 300 K vibrations. The channel's edges are HSE06's at r²SCAN's lattice, with the valence edge raised as spin–orbit coupling raises r²SCAN's. The code is our DFT code, but for the channel's lattice and spin–orbit shift and the glass's ε∞, which are VASP's.", "check_against_measurements": {"summary": "This method failed its check, against internal photoemission from one group on 12 channels and photoemission from seven groups on silicon. Between channels, a change in the insulator's conduction edge over the channel's valence edge was 0.68 eV off (root mean square), where 0.5 was allowed and predicting no change gives 0.70. A change of insulator was 0.69 eV off for electrons, against 0.64, and 0.87 for holes, against 0.92. Without silica, both were about twice as far off as predicting no change. Against internal photoemission, the conduction edges of insulators other than silica lay 0.5 eV too low on silicon, on average, and 0.5 eV too high on germanium. Barriers for holes were 0.7 eV too high on average, and Al₂O₃'s and HfO₂'s on silicon 0.9 to 2.3 eV too high. Nine of the alloy channels weren't compared, SiGe among them. The channel's gap, which the barrier for electrons subtracts, is unchecked, as are the density, the permittivity and the bonds.", "properties": {}}, "caveats": ["The potential feels no long-range field, and it sets where the ions near the interface end up, and so the interface's dipole. Melting eight pairs again in r²SCAN moved their mean barriers by up to 0.7 eV, and the standard errors leave that out.", "A stack has a gap if r²SCAN gives it over 0.3 eV at its one k-point. The others are averaged in, and the mean is unsound if they are the majority.", "By our own rule, a cell is partly crystallised if its cations' strongest Bragg peak is over half a perfect crystal's. Glassy ones have 0.15 to 0.4 of it, and some lie between.", "The hybrid's gaps of these glasses can miss those of real films by about 2 eV either way. Silica's is 9.9 eV against a measured 8.9 (Afanas'ev and Stesmans, 2000)."], "this_stack": {"electron_barrier_ev": 3.078, "hole_barrier_ev": 2.149, "r2scan_gap_at_one_k_point_ev": 1.293}, "mean_of_all_stacks": {"electron_barrier_ev": 2.838, "hole_barrier_ev": 2.389, "percent_with_a_gap": 100.0}, "partly_crystallised": false, "strongest_bragg_peak_of_the_cations": 0.308, "mean_atom_of_the_channel_faces": {"bonds_to_insulator_anions": 2.25, "bonds_to_insulator_cations": 0.0, "bonds_along_the_face": 0.0, "share_with_under_four_bonds": 0.0}, "largest_force_left_ev_angstrom": 0.267, "quench_ps": 13.8, "structure_from_learned_potential": {"lattice_angstrom": [[12.219, 0.0, 0.0], [0.0, 12.219, 0.0], [0.0, 0.0, 33.386]], "sites_fractional": [["In", 0.0296, 0.0334, 0.4589], ["In", 0.2429, 0.2402, 0.453], ["In", 0.9743, 0.5135, 0.4628], ["In", 0.2226, 0.7335, 0.4407], ["In", 0.4412, 0.9329, 0.4568], ["In", 0.7595, 0.2697, 0.4596], ["In", 0.4879, 0.5243, 0.4623], ["In", 0.7212, 0.7321, 0.4711], ["As", 0.1157, 0.3833, 0.4157], ["As", 0.3744, 0.1098, 0.4125], ["As", 0.1091, 0.8853, 0.4068], ["As", 0.3712, 0.616, 0.406], ["As", 0.6117, 0.3806, 0.4182], ["As", 0.8721, 0.1262, 0.4153], ["As", 0.6178, 0.8656, 0.4185], ["As", 0.8551, 0.6329, 0.415], ["In", 0.9995, 0.2508, 0.3678], ["In", 0.2483, 0.9983, 0.3634], ["In", 0.9887, 0.7442, 0.3656], ["In", 0.2406, 0.4889, 0.3647], ["In", 0.4992, 0.2475, 0.3678], ["In", 0.7469, 0.9974, 0.3689], ["In", 0.5018, 0.7493, 0.3656], ["In", 0.7431, 0.4969, 0.3677], ["As", 0.125, 0.125, 0.3202], ["As", 0.375, 0.375, 0.3202], ["As", 0.125, 0.625, 0.3202], ["As", 0.375, 0.875, 0.3202], ["As", 0.625, 0.125, 0.3202], ["As", 0.875, 0.375, 0.3202], ["As", 0.625, 0.625, 0.3202], ["As", 0.875, 0.875, 0.3202], ["In", 0.0, 0.0, 0.2745], ["In", 0.25, 0.25, 0.2745], ["In", 0.0, 0.5, 0.2745], ["In", 0.25, 0.75, 0.2745], ["In", 0.5, 0.0, 0.2745], ["In", 0.75, 0.25, 0.2745], ["In", 0.5, 0.5, 0.2745], ["In", 0.75, 0.75, 0.2745], ["As", 0.125, 0.375, 0.2287], ["As", 0.375, 0.125, 0.2287], ["As", 0.125, 0.875, 0.2287], ["As", 0.375, 0.625, 0.2287], ["As", 0.625, 0.375, 0.2287], ["As", 0.875, 0.125, 0.2287], ["As", 0.625, 0.875, 0.2287], ["As", 0.875, 0.625, 0.2287], ["In", 0.0, 0.25, 0.183], ["In", 0.25, 0.0, 0.183], ["In", 0.0, 0.75, 0.183], ["In", 0.25, 0.5, 0.183], ["In", 0.5, 0.25, 0.183], ["In", 0.75, 0.0, 0.183], ["In", 0.5, 0.75, 0.183], ["In", 0.75, 0.5, 0.183], ["As", 0.125, 0.125, 0.1372], ["As", 0.375, 0.375, 0.1372], ["As", 0.125, 0.625, 0.1372], ["As", 0.375, 0.875, 0.1372], ["As", 0.625, 0.125, 0.1372], ["As", 0.875, 0.375, 0.1372], ["As", 0.625, 0.625, 0.1372], ["As", 0.875, 0.875, 0.1372], ["In", 0.9957, 0.0042, 0.0903], ["In", 0.2514, 0.2508, 0.0923], ["In", 0.0026, 0.5005, 0.0915], ["In", 0.2513, 0.7509, 0.0896], ["In", 0.503, 0.9973, 0.0927], ["In", 0.7529, 0.2491, 0.0902], ["In", 0.4999, 0.4985, 0.09], ["In", 0.7579, 0.7433, 0.0924], ["As", 0.1384, 0.3835, 0.0445], ["As", 0.3913, 0.1376, 0.0474], ["As", 0.1217, 0.8806, 0.0433], ["As", 0.3929, 0.6373, 0.0445], ["As", 0.6308, 0.3736, 0.0395], ["As", 0.889, 0.1425, 0.0419], ["As", 0.6315, 0.8697, 0.0494], ["As", 0.898, 0.64, 0.044], ["In", 0.0099, 0.2918, 0.9913], ["In", 0.2722, 0.0026, 0.0068], ["In", 0.036, 0.7431, 0.9871], ["In", 0.2661, 0.5161, 0.9997], ["In", 0.5403, 0.2147, 0.9947], ["In", 0.7539, 0.0022, 0.0079], ["In", 0.5105, 0.7796, 0.9932], ["In", 0.771, 0.5105, 0.0037], ["Y", 0.4907, 0.1577, 0.5103], ["O", 0.5467, 0.7073, 0.7294], ["Y", 0.6904, 0.8189, 0.7144], ["Y", 0.9603, 0.8439, 0.7631], ["O", 0.0007, 0.7973, 0.6665], ["Y", 0.026, 0.7786, 0.8805], ["Y", 0.22, 0.5722, 0.5278], ["O", 0.4758, 0.2303, 0.566], ["O", 0.1761, 0.7397, 0.5433], ["Y", 0.9136, 0.2137, 0.615], ["Y", 0.843, 0.3073, 0.8099], ["Y", 0.5527, 0.7992, 0.614], ["Y", 0.7565, 0.7977, 0.8201], ["O", 0.4791, 0.2159, 0.9348], ["Y", 0.2414, 0.8327, 0.7924], ["O", 0.9343, 0.3862, 0.8877], ["O", 0.6276, 0.2088, 0.7404], ["O", 0.1409, 0.4841, 0.7653], ["O", 0.0251, 0.3258, 0.6557], ["Y", 0.9616, 0.981, 0.6696], ["O", 0.3295, 0.8179, 0.4779], ["O", 0.6494, 0.9112, 0.7788], ["O", 0.4417, 0.7877, 0.8262], ["O", 0.8907, 0.415, 0.9713], ["Y", 0.345, 0.3493, 0.557], ["Y", 0.0353, 0.3887, 0.7195], ["O", 0.1726, 0.2642, 0.7209], ["Y", 0.7965, 0.8259, 0.5838], ["Y", 0.0285, 0.5143, 0.9251], ["O", 0.2514, 0.2375, 0.8833], ["O", 0.4356, 0.8857, 0.6538], ["O", 0.2092, 0.5752, 0.5964], ["O", 0.1127, 0.1669, 0.4839], ["O", 0.7347, 0.1565, 0.8083], ["O", 0.8796, 0.323, 0.7447], ["O", 0.541, 0.5783, 0.8803], ["O", 0.9365, 0.1416, 0.547], ["O", 0.1714, 0.1434, 0.8089], ["O", 0.4412, 0.6834, 0.9435], ["Y", 0.7844, 0.5662, 0.7556], ["O", 0.3159, 0.7003, 0.7507], ["Y", 0.8943, 0.6567, 0.6673], ["O", 0.4767, 0.6459, 0.6485], ["Y", 0.0157, 0.2885, 0.5214], ["Y", 0.3239, 0.8526, 0.5428], ["O", 0.7222, 0.719, 0.8813], ["Y", 0.2148, 0.0889, 0.7455], ["Y", 0.528, 0.7599, 0.8875], ["O", 0.6938, 0.6729, 0.5849], ["Y", 0.6978, 0.0449, 0.642], ["Y", 0.529, 0.5232, 0.9415], ["Y", 0.8175, 0.3029, 0.9247], ["O", 0.4268, 0.9938, 0.5152], ["Y", 0.5919, 0.5296, 0.6836], ["O", 0.6747, 0.4431, 0.5595], ["O", 0.6044, 0.6208, 0.4921], ["O", 0.6626, 0.442, 0.737], ["Y", 0.0368, 0.9926, 0.5707], ["O", 0.9356, 0.1785, 0.8464], ["O", 0.4662, 0.3165, 0.8371], ["O", 0.3578, 0.2698, 0.4966], ["O", 0.389, 0.8904, 0.9077], ["O", 0.6734, 0.6187, 0.969], ["O", 0.0346, 0.9353, 0.5078], ["O", 0.2611, 0.0904, 0.9535], ["Y", 0.1203, 0.7344, 0.6103], ["Y", 0.4935, 0.1326, 0.7043], ["Y", 0.7073, 0.538, 0.8584], ["O", 0.4607, 0.4494, 0.5937], ["Y", 0.0441, 0.0273, 0.8292], ["Y", 0.4026, 0.7501, 0.6945], ["O", 0.6936, 0.4099, 0.6513], ["O", 0.9331, 0.7431, 0.8265], ["O", 0.6031, 0.8503, 0.9431], ["O", 0.0826, 0.6022, 0.8722], ["Y", 0.7363, 0.2936, 0.699], ["O", 0.7148, 0.8426, 0.6478], ["O", 0.4494, 0.7464, 0.5649], ["O", 0.8146, 0.808, 0.5148], ["O", 0.8544, 0.9067, 0.9708], ["Y", 0.8321, 0.5164, 0.568], ["O", 0.6635, 0.953, 0.579], ["Y", 0.2843, 0.7744, 0.9433], ["O", 0.8558, 0.9405, 0.7192], ["O", 0.3919, 0.5127, 0.5158], ["Y", 0.3066, 0.4004, 0.736], ["O", 0.7049, 0.1616, 0.9004], ["O", 0.8716, 0.9616, 0.804], ["Y", 0.0003, 0.7572, 0.5143], ["Y", 0.0872, 0.4408, 0.608], ["Y", 0.788, 0.0547, 0.8562], ["O", 0.126, 0.02, 0.6917], ["O", 0.0979, 0.7231, 0.773], ["O", 0.1095, 0.9499, 0.7733], ["O", 0.0676, 0.1157, 0.6195], ["O", 0.6232, 0.0749, 0.9772], ["O", 0.4207, 0.0731, 0.8559], ["Y", 0.2622, 0.9464, 0.6545], ["O", 0.9413, 0.3663, 0.577], ["O", 0.6723, 0.1673, 0.4994], ["Y", 0.7686, 0.7618, 0.942], ["Y", 0.482, 0.6429, 0.7851], ["O", 0.7363, 0.6366, 0.6935], ["Y", 0.0323, 0.5816, 0.8094], ["O", 0.1542, 0.4045, 0.5398], ["Y", 0.7634, 0.0789, 0.5461], ["O", 0.9672, 0.5843, 0.6142], ["Y", 0.5527, 0.3437, 0.7795], ["O", 0.6281, 0.9387, 0.8642], ["O", 0.9399, 0.6817, 0.9369], ["O", 0.0957, 0.0701, 0.8921], ["Y", 0.5512, 0.0167, 0.9183], ["Y", 0.4971, 0.9521, 0.8111], ["O", 0.433, 0.4782, 0.7743], ["Y", 0.5517, 0.5775, 0.5559], ["O", 0.6229, 0.0012, 0.7032], ["O", 0.8337, 0.1436, 0.6722], ["O", 0.1619, 0.6241, 0.9658], ["O", 0.201, 0.4931, 0.685], ["O", 0.9298, 0.5827, 0.5191], ["O", 0.2496, 0.341, 0.616], ["O", 0.1682, 0.8807, 0.8528], ["O", 0.8093, 0.7463, 0.7583], ["O", 0.2313, 0.7572, 0.6688], ["O", 0.8932, 0.3605, 0.4824], ["Y", 0.6046, 0.3171, 0.6026], ["Y", 0.1817, 0.214, 0.6571], ["O", 0.9551, 0.1876, 0.9431], ["O", 0.7379, 0.1877, 0.5932], ["Y", 0.0665, 0.2449, 0.8881], ["O", 0.666, 0.4084, 0.9172], ["O", 0.4312, 0.4323, 0.6892], ["O", 0.3236, 0.1062, 0.679], ["O", 0.2024, 0.9134, 0.5945], ["O", 0.1163, 0.6316, 0.4748], ["O", 0.663, 0.6313, 0.805], ["O", 0.3908, 0.2367, 0.7591], ["O", 0.1226, 0.3541, 0.9426], ["O", 0.9801, 0.8104, 0.5764], ["O", 0.5922, 0.1938, 0.6564], ["Y", 0.2672, 0.0177, 0.8906], ["Y", 0.1548, 0.6399, 0.7194], ["Y", 0.991, 0.0006, 0.9395], ["O", 0.8728, 0.4989, 0.8092], ["Y", 0.5821, 0.2827, 0.8804], ["Y", 0.3354, 0.21, 0.8249], ["O", 0.6839, 0.373, 0.8316], ["O", 0.8765, 0.993, 0.6068], ["O", 0.9653, 0.5682, 0.7172], ["O", 0.3744, 0.4321, 0.9613], ["Y", 0.3415, 0.5038, 0.6398], ["O", 0.3505, 0.9696, 0.7693], ["Y", 0.3005, 0.271, 0.9423], ["O", 0.3552, 0.8596, 0.9918], ["O", 0.9166, 0.9327, 0.8868], ["O", 0.1112, 0.8529, 0.9404], ["Y", 0.7422, 0.0534, 0.754]]}, "structure_after_r2scan": {"lattice_angstrom": [[12.219, 0.0, 0.0], [0.0, 12.219, 0.0], [0.0, 0.0, 33.386]], "sites_fractional": [["In", 0.0271, 0.0388, 0.4593], ["In", 0.2398, 0.244, 0.453], ["In", 0.97, 0.5183, 0.4628], ["In", 0.2199, 0.7362, 0.441], ["In", 0.4372, 0.9361, 0.4567], ["In", 0.7568, 0.2726, 0.4594], ["In", 0.4851, 0.5278, 0.464], ["In", 0.7178, 0.7327, 0.4729], ["As", 0.1134, 0.3866, 0.4157], ["As", 0.3706, 0.1123, 0.4121], ["As", 0.1057, 0.8876, 0.4071], ["As", 0.3693, 0.6182, 0.4068], ["As", 0.6088, 0.3838, 0.4183], ["As", 0.8695, 0.1282, 0.4151], ["As", 0.6154, 0.8669, 0.4193], ["As", 0.851, 0.6364, 0.4146], ["In", 0.9994, 0.251, 0.3683], ["In", 0.247, 0.997, 0.3637], ["In", 0.9882, 0.7441, 0.3661], ["In", 0.2414, 0.4897, 0.3651], ["In", 0.4984, 0.2475, 0.3684], ["In", 0.7453, 0.9962, 0.3696], ["In", 0.5017, 0.7496, 0.3663], ["In", 0.7427, 0.4969, 0.3682], ["As", 0.125, 0.125, 0.3202], ["As", 0.375, 0.375, 0.3202], ["As", 0.125, 0.625, 0.3202], ["As", 0.375, 0.875, 0.3202], ["As", 0.625, 0.125, 0.3202], ["As", 0.875, 0.375, 0.3202], ["As", 0.625, 0.625, 0.3202], ["As", 0.875, 0.875, 0.3202], ["In", 0.0, 0.0, 0.2745], ["In", 0.25, 0.25, 0.2745], ["In", 0.0, 0.5, 0.2745], ["In", 0.25, 0.75, 0.2745], ["In", 0.5, 0.0, 0.2745], ["In", 0.75, 0.25, 0.2745], ["In", 0.5, 0.5, 0.2745], ["In", 0.75, 0.75, 0.2745], ["As", 0.125, 0.375, 0.2287], ["As", 0.375, 0.125, 0.2287], ["As", 0.125, 0.875, 0.2287], ["As", 0.375, 0.625, 0.2287], ["As", 0.625, 0.375, 0.2287], ["As", 0.875, 0.125, 0.2287], ["As", 0.625, 0.875, 0.2287], ["As", 0.875, 0.625, 0.2287], ["In", 0.0, 0.25, 0.183], ["In", 0.25, 0.0, 0.183], ["In", 0.0, 0.75, 0.183], ["In", 0.25, 0.5, 0.183], ["In", 0.5, 0.25, 0.183], ["In", 0.75, 0.0, 0.183], ["In", 0.5, 0.75, 0.183], ["In", 0.75, 0.5, 0.183], ["As", 0.125, 0.125, 0.1372], ["As", 0.375, 0.375, 0.1372], ["As", 0.125, 0.625, 0.1372], ["As", 0.375, 0.875, 0.1372], ["As", 0.625, 0.125, 0.1372], ["As", 0.875, 0.375, 0.1372], ["As", 0.625, 0.625, 0.1372], ["As", 0.875, 0.875, 0.1372], ["In", 0.9981, 0.0028, 0.0905], ["In", 0.2544, 0.2474, 0.0918], ["In", 0.0038, 0.5, 0.0906], ["In", 0.2519, 0.747, 0.0899], ["In", 0.5043, 0.9968, 0.0922], ["In", 0.7546, 0.2485, 0.0894], ["In", 0.4998, 0.4995, 0.0887], ["In", 0.7587, 0.7408, 0.0916], ["As", 0.1364, 0.3767, 0.0449], ["As", 0.3966, 0.1379, 0.0465], ["As", 0.123, 0.8779, 0.0437], ["As", 0.3886, 0.6369, 0.0435], ["As", 0.6367, 0.3765, 0.0384], ["As", 0.8956, 0.1431, 0.0424], ["As", 0.6328, 0.8695, 0.0482], ["As", 0.8981, 0.6395, 0.0431], ["In", 0.017, 0.2955, 0.9868], ["In", 0.2718, 0.0025, 0.0078], ["In", 0.9991, 0.7792, 0.9865], ["In", 0.2676, 0.4992, 0.0], ["In", 0.5484, 0.2157, 0.9941], ["In", 0.7627, 0.002, 0.0093], ["In", 0.5065, 0.7892, 0.992], ["In", 0.7793, 0.5091, 0.9989], ["Y", 0.4867, 0.162, 0.5096], ["O", 0.5427, 0.7028, 0.7256], ["Y", 0.6849, 0.8197, 0.7133], ["Y", 0.9544, 0.8501, 0.7635], ["O", 0.0003, 0.8089, 0.6627], ["Y", 0.0192, 0.7848, 0.8801], ["Y", 0.217, 0.5758, 0.5278], ["O", 0.4697, 0.2321, 0.5655], ["O", 0.1727, 0.7445, 0.5425], ["Y", 0.9066, 0.2194, 0.614], ["Y", 0.8449, 0.32, 0.808], ["Y", 0.5506, 0.8077, 0.6124], ["Y", 0.7464, 0.8014, 0.8189], ["O", 0.4874, 0.2135, 0.9346], ["Y", 0.2334, 0.846, 0.7924], ["O", 0.953, 0.395, 0.8825], ["O", 0.6161, 0.2093, 0.7375], ["O", 0.1376, 0.4961, 0.7638], ["O", 0.0164, 0.3292, 0.6543], ["Y", 0.9572, 0.9886, 0.6687], ["O", 0.3257, 0.822, 0.4778], ["O", 0.6443, 0.916, 0.7764], ["O", 0.4561, 0.7859, 0.8247], ["O", 0.9003, 0.4195, 0.9661], ["Y", 0.3389, 0.3514, 0.5574], ["Y", 0.0305, 0.4055, 0.7158], ["O", 0.1621, 0.2761, 0.7202], ["Y", 0.7948, 0.8294, 0.5832], ["Y", 0.0338, 0.5203, 0.9244], ["O", 0.2707, 0.2609, 0.8789], ["O", 0.4294, 0.8884, 0.6542], ["O", 0.2047, 0.5796, 0.5952], ["O", 0.1106, 0.1715, 0.4843], ["O", 0.7515, 0.1694, 0.8001], ["O", 0.8719, 0.3478, 0.7423], ["O", 0.5348, 0.5668, 0.8831], ["O", 0.9311, 0.1453, 0.5451], ["O", 0.1556, 0.1675, 0.8105], ["O", 0.4435, 0.6725, 0.9498], ["Y", 0.7792, 0.5672, 0.7539], ["O", 0.3139, 0.7153, 0.7497], ["Y", 0.8881, 0.6706, 0.6664], ["O", 0.4774, 0.6496, 0.6429], ["Y", 0.0112, 0.2938, 0.5212], ["Y", 0.3183, 0.8591, 0.5427], ["O", 0.7126, 0.7212, 0.8793], ["Y", 0.2073, 0.1105, 0.746], ["Y", 0.5017, 0.7459, 0.8891], ["O", 0.6918, 0.6771, 0.5833], ["Y", 0.6945, 0.0488, 0.6404], ["Y", 0.535, 0.5185, 0.9455], ["Y", 0.8316, 0.3069, 0.9165], ["O", 0.4215, 0.9991, 0.5145], ["Y", 0.5854, 0.536, 0.6825], ["O", 0.6677, 0.4479, 0.56], ["O", 0.6005, 0.6231, 0.4939], ["O", 0.6513, 0.4444, 0.7363], ["Y", 0.0324, 0.9976, 0.57], ["O", 0.9308, 0.1904, 0.8491], ["O", 0.493, 0.2458, 0.8317], ["O", 0.3543, 0.2748, 0.4963], ["O", 0.3347, 0.813, 0.8994], ["O", 0.6798, 0.6217, 0.9673], ["O", 0.0362, 0.9389, 0.5074], ["O", 0.2559, 0.0864, 0.9541], ["Y", 0.116, 0.7398, 0.6095], ["Y", 0.4894, 0.1275, 0.7012], ["Y", 0.7029, 0.5441, 0.8571], ["O", 0.4534, 0.4486, 0.5953], ["Y", 0.0422, 0.0349, 0.8292], ["Y", 0.3982, 0.7446, 0.6906], ["O", 0.6825, 0.4098, 0.6512], ["O", 0.9251, 0.7513, 0.8263], ["O", 0.5897, 0.8555, 0.9388], ["O", 0.0786, 0.6149, 0.8713], ["Y", 0.7298, 0.3009, 0.6994], ["O", 0.7172, 0.8401, 0.6467], ["O", 0.4463, 0.7557, 0.5638], ["O", 0.8126, 0.8149, 0.5142], ["O", 0.8669, 0.8999, 0.972], ["Y", 0.8248, 0.5232, 0.5677], ["O", 0.6582, 0.9547, 0.5789], ["Y", 0.2696, 0.743, 0.9513], ["O", 0.8523, 0.9416, 0.7173], ["O", 0.3893, 0.516, 0.5172], ["Y", 0.2973, 0.4061, 0.7422], ["O", 0.7008, 0.1724, 0.8962], ["O", 0.8686, 0.9685, 0.8019], ["Y", 0.9981, 0.7619, 0.5136], ["Y", 0.08, 0.4479, 0.6085], ["Y", 0.7893, 0.0679, 0.8511], ["O", 0.1189, 0.035, 0.6908], ["O", 0.0945, 0.7334, 0.7733], ["O", 0.1072, 0.963, 0.7718], ["O", 0.0604, 0.1222, 0.6179], ["O", 0.6394, 0.0801, 0.9763], ["O", 0.4146, 0.0347, 0.8707], ["Y", 0.2541, 0.9495, 0.6556], ["O", 0.9351, 0.3723, 0.5761], ["O", 0.6687, 0.1708, 0.4989], ["Y", 0.7575, 0.7647, 0.9387], ["Y", 0.4778, 0.6431, 0.7824], ["O", 0.7329, 0.6363, 0.6925], ["Y", 0.026, 0.5922, 0.8095], ["O", 0.1504, 0.4085, 0.5395], ["Y", 0.76, 0.0807, 0.5451], ["O", 0.9593, 0.5915, 0.6141], ["Y", 0.5465, 0.3366, 0.7795], ["O", 0.641, 0.9552, 0.8608], ["O", 0.9341, 0.6911, 0.9358], ["O", 0.1087, 0.0809, 0.8905], ["Y", 0.5688, 0.0349, 0.9152], ["Y", 0.5011, 0.9527, 0.8151], ["O", 0.4263, 0.4738, 0.7824], ["Y", 0.5436, 0.5811, 0.5589], ["O", 0.6195, 0.0002, 0.7], ["O", 0.8262, 0.1488, 0.6722], ["O", 0.1649, 0.5973, 0.9638], ["O", 0.1764, 0.5035, 0.6803], ["O", 0.9219, 0.5892, 0.5182], ["O", 0.2433, 0.3447, 0.6166], ["O", 0.1504, 0.8888, 0.8496], ["O", 0.8043, 0.7499, 0.7572], ["O", 0.2263, 0.7614, 0.6678], ["O", 0.8913, 0.3641, 0.4809], ["Y", 0.5989, 0.3178, 0.6017], ["Y", 0.1709, 0.2173, 0.6573], ["O", 0.9519, 0.1914, 0.9423], ["O", 0.7326, 0.1904, 0.592], ["Y", 0.0868, 0.2568, 0.8788], ["O", 0.6795, 0.4147, 0.9188], ["O", 0.4126, 0.4651, 0.695], ["O", 0.3158, 0.1093, 0.6812], ["O", 0.1974, 0.9185, 0.5951], ["O", 0.1128, 0.6341, 0.4747], ["O", 0.6565, 0.6332, 0.8032], ["O", 0.3701, 0.2422, 0.7601], ["O", 0.1304, 0.3458, 0.9401], ["O", 0.977, 0.8168, 0.575], ["O", 0.5816, 0.1923, 0.6534], ["Y", 0.2584, 0.9738, 0.8984], ["Y", 0.1492, 0.6491, 0.719], ["Y", 0.9954, 0.0171, 0.9357], ["O", 0.866, 0.5098, 0.8092], ["Y", 0.5801, 0.2963, 0.8817], ["Y", 0.3365, 0.1753, 0.8261], ["O", 0.6808, 0.3774, 0.832], ["O", 0.87, 0.0001, 0.6052], ["O", 0.9621, 0.5848, 0.7163], ["O", 0.3834, 0.4183, 0.9638], ["Y", 0.3293, 0.5042, 0.64], ["O", 0.3421, 0.0038, 0.7844], ["Y", 0.3041, 0.2622, 0.9401], ["O", 0.3563, 0.8693, 0.9857], ["O", 0.9175, 0.9513, 0.8846], ["O", 0.1103, 0.8594, 0.9396], ["Y", 0.7393, 0.0555, 0.7504]]}, "definitions": "The barrier for holes is the channel's valence edge less the insulator's, and that for electrons is the insulator's conduction edge less the channel's. By our own rule, the glass's valence edge passes over one filled level for every 20 anions, which in oxides usually puts it 0.2 to 0.7 eV under the highest, and with nitrogen can put it further. Its conduction edge passes over up to as many empty levels that are spread over fewer than ten atoms.", "run_times": ["r²SCAN and HSE06 on the channel's crystal in our DFT code (8 atoms): 52 s on 16 vCPUs (AMD EPYC).", "melt, quench and vibrations of the glass with PET-MAD, 6 runs (100 atoms): 794 to 1,457 s each on 4 vCPUs (AMD EPYC, Intel Xeon).", "r²SCAN relaxation of the glass in our DFT code, 6 runs (100 atoms): 71 to 793 s each on 16 vCPUs (AMD EPYC, Intel Xeon).", "levels of the glass in our DFT code, once with HSE06 and twice with dielectric-dependent PBE0, 6 runs (100 atoms): 268 to 374 s each on 16 vCPUs (AMD EPYC, Intel Xeon).", "melt and quench of the insulator on the channel with PET-MAD, 10 runs (245 atoms): 550 to 1,357 s each on 16 vCPUs (AMD EPYC, Intel Xeon).", "r²SCAN relaxation of the stack in our DFT code, 10 runs (245 atoms): 278 to 586 s each on 16 vCPUs (AMD EPYC, Intel Xeon)."]}